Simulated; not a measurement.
{"series": "Wet etching by HF, with 3 further water molecules: MF₃–OM(OH)₃", "what_changes": "the element M", "about": "These values are gathered from the members' own records, and the series may have further members that aren't given here. A pair of members is compared in the methods that have both. The methods disagree on it if two put it in opposite orders, each by more than any stated margin, and it's otherwise too close to tell if one is within that margin. Signs are counted likewise. A percentage is null where the mean size is within the margin. Agreement between methods doesn't show that they're right.", "quantities": [{"quantity": "the free-energy barrier at 25 °C, in kJ/mol, as the largest rise from the separate reactants, their complex or an intermediate", "methods_and_checks": ["Each cluster is a free molecule, whose name gives the bond that breaks after a dash, or as atoms 1 and 2 of its SMILES, and one step's rate isn't a film's etch rate. The functionals' values are def2-TZVPD single points by PySCF 2.15.1, in SMD water unless another continuum is named, on B3LYP-D4's structures, which a learned potential proposed, and with B3LYP-D4's vibrations. Any CCSD(T) is Psi4 1.11's DLPNO, with MP2's correction to the basis limit and ωB97M-V's solvation. The separate reactants are the cluster alone, and the etchant with its waters, each at 1 mol/L but for water, which is pure. Every method's barrier is along the path whose top is the lowest found by ωB97M-V, though it may start from a minimum beside that path, and every method's highest free energy is on that same path, which needn't be the lowest by the other methods. These calculations missed their check against measurements. ωB97M-V's barriers are 13 kJ/mol (17%) off on average for molecules in water, and order 49 of 53 clearly different pairs rightly, but its differences are about as far off as the measured ones are large. Against films' etch rates it's 27 kJ/mol (30%) off for Si, Ge and their compounds, and 44 (54%) too low for metals' oxides. It orders only 24 of 35 clear pairs of films rightly, and wrongly makes nitride faster than silica in dilute HF, and Ge slower than Si in H₂O₂.", {"for": ["SnF₃–OSn(OH)₃", "TiF₃–OTi(OH)₃", "ZrF₃–OZr(OH)₃", "HfF₃–OHf(OH)₃"], "about": "A metal starts with at most four neighbours here, fewer than it has in many solids, and so may react far more easily than its film. Its levels include its uptake of water, which is taken to be fast, so they aren't like for like with a nonmetal's. It can take up only the case's own few waters, which it shares with any second metal, so it may still have too few."}], "members": [{"member": "SiF₃–OSi(OH)₃", "note": "Associative.", "ωB97M-V": 27.2, "PBE0-D3(BJ)": 35.4, "r²SCAN-D4": 28.3, "LC-ωPBE-D3(BJ)": 31.3, "CCSD(T)": 35.8, "ωB97M-V in C-PCM": 34.0}, {"member": "GeF₃–OGe(OH)₃", "note": "Associative.", "ωB97M-V": 32.7, "PBE0-D3(BJ)": 25.7, "r²SCAN-D4": 30.5, "LC-ωPBE-D3(BJ)": 31.2, "ωB97M-V in C-PCM": 35.5}, {"member": "SnF₃–OSn(OH)₃", "note": "Binding first.", "ωB97M-V": 69.2, "PBE0-D3(BJ)": 65.3, "r²SCAN-D4": 70.6, "LC-ωPBE-D3(BJ)": 70.5, "ωB97M-V in C-PCM": 74.1}, {"member": "TiF₃–OTi(OH)₃", "note": "Binding first.", "ωB97M-V": 54.6, "PBE0-D3(BJ)": 49.9, "r²SCAN-D4": 52.7, "LC-ωPBE-D3(BJ)": 50.3, "ωB97M-V in C-PCM": 51.2}, {"member": "ZrF₃–OZr(OH)₃", "note": "Binding first.", "ωB97M-V": 67.5, "PBE0-D3(BJ)": 50.6, "r²SCAN-D4": 53.2, "LC-ωPBE-D3(BJ)": 59.6, "ωB97M-V in C-PCM": 87.7}, {"member": "HfF₃–OHf(OH)₃", "note": "Binding first.", "ωB97M-V": 65.6, "PBE0-D3(BJ)": 58.2, "r²SCAN-D4": 59.7, "LC-ωPBE-D3(BJ)": 65.7, "ωB97M-V in C-PCM": 73.0}], "agreement": {"margin": 4.0, "all methods": {"on_each_member's_sign": {"agree": 6, "disagree": 0}, "on_each_pair's_order": {"agree": 10, "disagree": 3, "too_close_to_tell": 2}}, "PBE0-D3(BJ) against ωB97M-V": {"on_each_member's_sign": {"agree": 6, "disagree": 0}, "on_each_pair's_order": {"agree": 10, "disagree": 1, "too_close_to_tell": 4}, "mean_difference": -5.28, "mean_absolute_difference_as_percent_of_the_mean_size": 15.2, "mean_absolute_difference_in_changes_between_members_as_percent_of_their_mean_size": 42.5}, "r²SCAN-D4 against ωB97M-V": {"on_each_member's_sign": {"agree": 6, "disagree": 0}, "on_each_pair's_order": {"agree": 10, "disagree": 0, "too_close_to_tell": 5}, "mean_difference": -3.63, "mean_absolute_difference_as_percent_of_the_mean_size": 8.5, "mean_absolute_difference_in_changes_between_members_as_percent_of_their_mean_size": 30.7}, "LC-ωPBE-D3(BJ) against ωB97M-V": {"on_each_member's_sign": {"agree": 6, "disagree": 0}, "on_each_pair's_order": {"agree": 11, "disagree": 0, "too_close_to_tell": 4}, "mean_difference": -1.37, "mean_absolute_difference_as_percent_of_the_mean_size": 6.1, "mean_absolute_difference_in_changes_between_members_as_percent_of_their_mean_size": 24.1}, "ωB97M-V in C-PCM against ωB97M-V": {"on_each_member's_sign": {"agree": 6, "disagree": 0}, "on_each_pair's_order": {"agree": 11, "disagree": 0, "too_close_to_tell": 4}, "mean_difference": 6.45, "mean_absolute_difference_as_percent_of_the_mean_size": 14.4, "mean_absolute_difference_in_changes_between_members_as_percent_of_their_mean_size": 41.1}}}, {"quantity": "the path's highest free energy above the separate reactants at 25 °C, in kJ/mol", "methods_and_checks": ["Each cluster is a free molecule, whose name gives the bond that breaks after a dash, or as atoms 1 and 2 of its SMILES, and one step's rate isn't a film's etch rate. The functionals' values are def2-TZVPD single points by PySCF 2.15.1, in SMD water unless another continuum is named, on B3LYP-D4's structures, which a learned potential proposed, and with B3LYP-D4's vibrations. Any CCSD(T) is Psi4 1.11's DLPNO, with MP2's correction to the basis limit and ωB97M-V's solvation. The separate reactants are the cluster alone, and the etchant with its waters, each at 1 mol/L but for water, which is pure. Every method's barrier is along the path whose top is the lowest found by ωB97M-V, though it may start from a minimum beside that path, and every method's highest free energy is on that same path, which needn't be the lowest by the other methods. These calculations missed their check against measurements. ωB97M-V's barriers are 13 kJ/mol (17%) off on average for molecules in water, and order 49 of 53 clearly different pairs rightly, but its differences are about as far off as the measured ones are large. Against films' etch rates it's 27 kJ/mol (30%) off for Si, Ge and their compounds, and 44 (54%) too low for metals' oxides. It orders only 24 of 35 clear pairs of films rightly, and wrongly makes nitride faster than silica in dilute HF, and Ge slower than Si in H₂O₂.", {"for": ["SnF₃–OSn(OH)₃", "TiF₃–OTi(OH)₃", "ZrF₃–OZr(OH)₃", "HfF₃–OHf(OH)₃"], "about": "A metal starts with at most four neighbours here, fewer than it has in many solids, and so may react far more easily than its film. Its levels include its uptake of water, which is taken to be fast, so they aren't like for like with a nonmetal's. It can take up only the case's own few waters, which it shares with any second metal, so it may still have too few."}], "members": [{"member": "SiF₃–OSi(OH)₃", "ωB97M-V": 24.3, "PBE0-D3(BJ)": 28.1, "r²SCAN-D4": 19.2, "LC-ωPBE-D3(BJ)": 27.0, "CCSD(T)": 35.8, "ωB97M-V in C-PCM": 34.0}, {"member": "GeF₃–OGe(OH)₃", "ωB97M-V": 19.1, "PBE0-D3(BJ)": 14.4, "r²SCAN-D4": 12.2, "LC-ωPBE-D3(BJ)": 20.6, "ωB97M-V in C-PCM": 24.4}, {"member": "SnF₃–OSn(OH)₃", "ωB97M-V": -104.0, "PBE0-D3(BJ)": -85.5, "r²SCAN-D4": -109.4, "LC-ωPBE-D3(BJ)": -99.7, "ωB97M-V in C-PCM": -114.1}, {"member": "TiF₃–OTi(OH)₃", "ωB97M-V": -6.9, "PBE0-D3(BJ)": 10.9, "r²SCAN-D4": -12.0, "LC-ωPBE-D3(BJ)": 5.1, "ωB97M-V in C-PCM": -18.1}, {"member": "ZrF₃–OZr(OH)₃", "ωB97M-V": -73.1, "PBE0-D3(BJ)": -51.4, "r²SCAN-D4": -71.1, "LC-ωPBE-D3(BJ)": -67.0, "ωB97M-V in C-PCM": -99.5}, {"member": "HfF₃–OHf(OH)₃", "ωB97M-V": -86.1, "PBE0-D3(BJ)": -60.0, "r²SCAN-D4": -77.8, "LC-ωPBE-D3(BJ)": -81.8}]}, {"quantity": "the free energy of the whole reaction with the neutral reagent, between separate molecules with no explicit water at 25 °C, in kJ/mol", "methods_and_checks": ["Each cluster is a free molecule, whose name gives the bond that breaks after a dash, or as atoms 1 and 2 of its SMILES, and one step's rate isn't a film's etch rate. The functionals' values are def2-TZVPD single points by PySCF 2.15.1, in SMD water unless another continuum is named, on B3LYP-D4's structures, which a learned potential proposed, and with B3LYP-D4's vibrations. Any CCSD(T) is Psi4 1.11's DLPNO, with MP2's correction to the basis limit and ωB97M-V's solvation. The separate reactants are the cluster alone, and the etchant with its waters, each at 1 mol/L but for water, which is pure.", "Against eight measured equilibria, ωB97M-V's net reactions are 28 kJ/mol (109%) too favourable for the four in which HF replaces a borate's OH, and 6 (47%) off on average for the rest.", "Against the NBS tables (Wagman et al., J. Phys. Chem. Ref. Data 11, Suppl. 2, 1982), ωB97M-V in SMD hydrates a lone HF 14 kJ/mol (43%) too weakly, and a water 4 kJ/mol (16%) too strongly, which by itself makes the side with HF too high."], "members": [{"member": "SiF₃–OSi(OH)₃", "ωB97M-V": -12.5, "PBE0-D3(BJ)": -11.0, "r²SCAN-D4": -15.7, "LC-ωPBE-D3(BJ)": -8.5, "CCSD(T)": -12.9, "ωB97M-V in C-PCM": -8.7}, {"member": "GeF₃–OGe(OH)₃", "ωB97M-V": -7.0, "PBE0-D3(BJ)": -6.4, "r²SCAN-D4": -10.4, "LC-ωPBE-D3(BJ)": -5.6, "CCSD(T)": -4.1, "ωB97M-V in C-PCM": -0.6}, {"member": "SnF₃–OSn(OH)₃", "ωB97M-V": -8.6, "PBE0-D3(BJ)": -7.3, "r²SCAN-D4": -11.1, "LC-ωPBE-D3(BJ)": -8.9, "CCSD(T)": -3.3, "ωB97M-V in C-PCM": -2.0}, {"member": "TiF₃–OTi(OH)₃", "ωB97M-V": -12.5, "PBE0-D3(BJ)": -8.9, "r²SCAN-D4": -14.8, "LC-ωPBE-D3(BJ)": -13.9, "CCSD(T)": 2.0, "ωB97M-V in C-PCM": -6.7}, {"member": "ZrF₃–OZr(OH)₃", "ωB97M-V": -32.4, "PBE0-D3(BJ)": -28.5, "r²SCAN-D4": -33.6, "LC-ωPBE-D3(BJ)": -34.3, "CCSD(T)": -24.2, "ωB97M-V in C-PCM": -22.2}, {"member": "HfF₃–OHf(OH)₃", "ωB97M-V": -31.5, "PBE0-D3(BJ)": -28.8, "r²SCAN-D4": -33.5, "LC-ωPBE-D3(BJ)": -33.6, "CCSD(T)": -25.4, "ωB97M-V in C-PCM": -17.9}], "agreement": {"margin": 4.0, "all methods": {"on_each_member's_sign": {"agree": 3, "disagree": 0, "too_close_to_tell": 3}, "on_each_pair's_order": {"agree": 8, "disagree": 3, "too_close_to_tell": 4}}, "PBE0-D3(BJ) against ωB97M-V": {"on_each_member's_sign": {"agree": 6, "disagree": 0}, "on_each_pair's_order": {"agree": 9, "disagree": 0, "too_close_to_tell": 6}, "mean_difference": 2.27, "mean_absolute_difference_as_percent_of_the_mean_size": 13.0, "mean_absolute_difference_in_changes_between_members_as_percent_of_their_mean_size": 12.6}, "r²SCAN-D4 against ωB97M-V": {"on_each_member's_sign": {"agree": 6, "disagree": 0}, "on_each_pair's_order": {"agree": 10, "disagree": 0, "too_close_to_tell": 5}, "mean_difference": -2.43, "mean_absolute_difference_as_percent_of_the_mean_size": 14.0, "mean_absolute_difference_in_changes_between_members_as_percent_of_their_mean_size": 7.6}, "LC-ωPBE-D3(BJ) against ωB97M-V": {"on_each_member's_sign": {"agree": 6, "disagree": 0}, "on_each_pair's_order": {"agree": 9, "disagree": 0, "too_close_to_tell": 6}, "mean_difference": -0.05, "mean_absolute_difference_as_percent_of_the_mean_size": 10.6, "mean_absolute_difference_in_changes_between_members_as_percent_of_their_mean_size": 21.2}, "CCSD(T) against ωB97M-V": {"on_each_member's_sign": {"agree": 4, "disagree": 0, "too_close_to_tell": 2}, "on_each_pair's_order": {"agree": 9, "disagree": 1, "too_close_to_tell": 5}, "mean_difference": 6.1, "mean_absolute_difference_as_percent_of_the_mean_size": 35.8, "mean_absolute_difference_in_changes_between_members_as_percent_of_their_mean_size": 46.6}, "ωB97M-V in C-PCM against ωB97M-V": {"on_each_member's_sign": {"agree": 4, "disagree": 0, "too_close_to_tell": 2}, "on_each_pair's_order": {"agree": 10, "disagree": 0, "too_close_to_tell": 5}, "mean_difference": 7.73, "mean_absolute_difference_as_percent_of_the_mean_size": 44.4, "mean_absolute_difference_in_changes_between_members_as_percent_of_their_mean_size": 31.9}}}]}